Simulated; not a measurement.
{"formula": "CaNi4Ir", "space_group": "Cmmm", "property": "magnetic ground state among collinear orders", "method": {"name": "r²SCAN", "program": "dft", "known_error": "On metals of V to Ni other than oxides and halides in our tests, it told rightly whether a magnet has a net moment or is an antiferromagnet in 82 of 96, made strong magnets' net moments 14% too large on average, and gave moments to 13 of 22 that have no magnetic order. Its competing phases and elements may have used any of our builds. Put on one zero, their energies agreed within 0.13 meV per atom in nine of ten, but about one magnetic run in fifty ended in another state."}, "notes": ["The moments are spins alone, and a site's is that within a sphere whose radius is about 0.4 of its atom's shortest bond.", "A label such as Ni1 counts that element's sites, in the structure's order.", "The values with spin–orbit coupling rest on a further run, with no atom moved and the spins started along c. All the others leave it out.", "Moments that are too large can reverse the polarisation's sign, as they do in iron.", "In our tests r²SCAN made most magnetic metals' net moments too large, a few by over half. A weak moment can be several times too large, and even a large one may not be real."], "caution": "Some of these results are doubtful; see the notes after them.", "structure": {"cell": {"a": 4.909, "b": 8.745, "c": 3.953}, "sites": [["Ca", "2a", 0, 0, 0], ["Ni", "4f", 0.25, 0.25, 0.5], ["Ni", "4i", 0, 0.3291, 0], ["Ir", "2c", 0.5, 0, 0.5]], "relaxed_in": "r²SCAN", "starting_structure": "a calculated one, made by putting other elements into a structure from the Materials Project or the Crystallography Open Database and relaxing it with the learned potential PET-OMat"}, "values": {"magnetic_order": "ferromagnetic", "kind_of_order_is_decided_in_this_method": true, "net_moment_μB_per_formula_unit": 2.46, "magnetisation_T": 0.34, "site_moments_μB": {"Ca": -0.04, "Ni1": 0.6, "Ni2": 0.57, "Ir": 0.37}, "spin_polarisation_at_fermi_level_percent": -42, "with_spin_orbit": {"sizes_of_spin_moments_μB": {"Ni": 0.55, "Ir": 0.34}, "net_spin_moment_μB_per_formula_unit": 2.27}, "without_it_on_the_same_k_points": {"sizes_of_spin_moments_μB": {"Ni": 0.58, "Ir": 0.36}, "net_spin_moment_μB_per_formula_unit": 2.42}, "list_of_orders": [{"order": "parallel spins", "energy_meV_per_magnetic_atom": 0}, {"order": "spins opposed in none of the Ni1–Ni2 pairs at 2.43 Å, none of the Ni2–Ni2 pairs at 2.82 Å, all at 2.99 Å, none of the Ni1–Ni1 pairs at 3.95 Å and all at 4.37 Å (0.4 μB on Ni and no moment on Ir)", "energy_meV_per_magnetic_atom": 7.9}, {"order": "spins opposed in all of the Ni1–Ni1 pairs at 3.95 Å and none at 4.37 Å (0.5 μB on only half of the Ni and 0.1 μB on Ir)", "energy_meV_per_magnetic_atom": 15.9}]}, "ground_state": {"method": "r²SCAN", "program": "dft", "energy_above_hull_meV_per_atom": 76}, "notes_on_the_results": {"notes": ["By their coarse meshes of k-points, the list's energies can be several meV off.", "The polarisation is averaged over about 0.1 eV, and is negative since it favours the minority spin.", "This is the lowest state found from 17 collinear starts. The list's distances and energies, per Ni or Ir atom, are from rougher runs with fewer k-points, on the structure relaxed from parallel spins. With the two compared states relaxed and with the full k-points, the best other state lies 6.0 meV per Ni or Ir atom higher. The list leaves out further states, from +17.0 up."]}}